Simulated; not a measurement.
{"series": "Exchange of NMe2 in V(NMe2)4 with a co-reactant, in the gas", "what_changes": "the co-reactant", "about": "These values are gathered from the members' own records, and the series may have further members that aren't given here. A pair of members is compared in the methods that have both. The methods disagree on it if two put it in opposite orders, each by more than any stated margin, and it's otherwise too close to tell if one is within that margin. Signs are counted likewise. A percentage is null where the mean size is within the margin. Agreement between methods doesn't show that they're right.", "quantities": [{"quantity": "the reaction's enthalpy at 298 K, in kJ/mol", "methods_and_checks": ["Single points, in Gaussian bases, on PBE0-D3(BJ) structures, with shared vibrational and spin–orbit terms. CCSD(T) is in a triple-zeta basis, with MP2's correction to quadruple zeta. A member may never have been made. The check that follows covers only the members that are marked as within it. On 30 measured exchange enthalpies (nearly all the mean, per ligand, of replacing all of a centre's halides, methyls or hydrides with HF or water), ωB97M-V is off by a mean of 5 kJ/mol (11%), and passes the marks that were set beforehand."], "members": [{"member": "HF, which leaves F on the centre and gives H–NMe2", "ωB97M-V": -79.3, "PBE0-D3(BJ)": -74.4, "r²SCAN-D4": -81.9, "ωB97M(2)": -71.9}, {"member": "NH3, which leaves NH2 on the centre and gives H–NMe2", "ωB97M-V": 16.4, "PBE0-D3(BJ)": 18.8, "r²SCAN-D4": 20.3, "ωB97M(2)": 21.8}, {"member": "H2O, which leaves OH on the centre and gives H–NMe2", "ωB97M-V": -28.3, "PBE0-D3(BJ)": -24.4, "r²SCAN-D4": -28.1, "ωB97M(2)": -22.6}], "agreement": {"margin": 4.0, "all methods": {"on_each_member's_sign": {"agree": 3, "disagree": 0}, "on_each_pair's_order": {"agree": 3, "disagree": 0}}, "PBE0-D3(BJ) against ωB97M-V": {"on_each_member's_sign": {"agree": 3, "disagree": 0}, "on_each_pair's_order": {"agree": 3, "disagree": 0}, "mean_difference": 3.73, "mean_absolute_difference_as_percent_of_the_mean_size": 9.0, "mean_absolute_difference_in_changes_between_members_as_percent_of_their_mean_size": 2.6}, "r²SCAN-D4 against ωB97M-V": {"on_each_member's_sign": {"agree": 3, "disagree": 0}, "on_each_pair's_order": {"agree": 3, "disagree": 0}, "mean_difference": 0.5, "mean_absolute_difference_as_percent_of_the_mean_size": 5.4, "mean_absolute_difference_in_changes_between_members_as_percent_of_their_mean_size": 6.8}, "ωB97M(2) against ωB97M-V": {"on_each_member's_sign": {"agree": 3, "disagree": 0}, "on_each_pair's_order": {"agree": 3, "disagree": 0}, "mean_difference": 6.17, "mean_absolute_difference_as_percent_of_the_mean_size": 14.9, "mean_absolute_difference_in_changes_between_members_as_percent_of_their_mean_size": 2.1}}}, {"quantity": "the saddle point's enthalpy over the separate reactants at 298 K, in kJ/mol", "methods_and_checks": ["Single points, in Gaussian bases, on PBE0-D3(BJ) structures, with shared vibrational and spin–orbit terms. CCSD(T) is in a triple-zeta basis, with MP2's correction to quadruple zeta. A member may never have been made. The check that follows covers only the members that are marked as within it. A check on 9 measured activation energies (of β-hydride elimination from alkyls of B, Al and Ga, and of the decay of SiH4, Si2H6 and GeH4) missed its marks, as only 5 gave a saddle in PBE0. With ωB97M-V added for such saddles, 9 of the same cases give one, and ωB97M-V is off by a mean of 10 kJ/mol (6.3%), and most on Si2H6, whose saddle lies under its products. Its changes between like molecules are 83% off, and too few are clear for a verdict. Any complex of the two reactants isn't calculated here. Where a Lewis acid meets a base such as NH3 or H2O, the barrier from their complex can be higher by 100 kJ/mol or more."], "members": [{"member": "HF, which leaves F on the centre and gives H–NMe2", "note": "The saddle lies below the separate reactants, which first bind to each other.", "ωB97M-V": -34.1, "PBE0-D3(BJ)": -38.3, "r²SCAN-D4": -46.9, "ωB97M(2)": -36.1}, {"member": "NH3, which leaves NH2 on the centre and gives H–NMe2", "ωB97M-V": 71.7, "PBE0-D3(BJ)": 65.4, "r²SCAN-D4": 60.2, "ωB97M(2)": 64.0}, {"member": "H2O, which leaves OH on the centre and gives H–NMe2", "ωB97M-V": 17.0, "PBE0-D3(BJ)": 15.2, "r²SCAN-D4": 6.8, "ωB97M(2)": 10.9}], "agreement": {"margin": 4.0, "all methods": {"on_each_member's_sign": {"agree": 3, "disagree": 0}, "on_each_pair's_order": {"agree": 3, "disagree": 0}}, "PBE0-D3(BJ) against ωB97M-V": {"on_each_member's_sign": {"agree": 3, "disagree": 0}, "on_each_pair's_order": {"agree": 3, "disagree": 0}, "mean_difference": -4.1, "mean_absolute_difference_as_percent_of_the_mean_size": 10.0, "mean_absolute_difference_in_changes_between_members_as_percent_of_their_mean_size": 4.3}, "r²SCAN-D4 against ωB97M-V": {"on_each_member's_sign": {"agree": 3, "disagree": 0}, "on_each_pair's_order": {"agree": 3, "disagree": 0}, "mean_difference": -11.5, "mean_absolute_difference_as_percent_of_the_mean_size": 28.1, "mean_absolute_difference_in_changes_between_members_as_percent_of_their_mean_size": 2.5}, "ωB97M(2) against ωB97M-V": {"on_each_member's_sign": {"agree": 3, "disagree": 0}, "on_each_pair's_order": {"agree": 3, "disagree": 0}, "mean_difference": -5.27, "mean_absolute_difference_as_percent_of_the_mean_size": 12.9, "mean_absolute_difference_in_changes_between_members_as_percent_of_their_mean_size": 5.4}}}]}